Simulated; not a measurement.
{"formula": "SrMg2Sn2O7", "space_group": "I4/mmm", "property": "electric field gradients and quadrupole couplings", "method": {"name": "r²SCAN", "program": "dft", "known_error": "In our tests on 74 crystals, 83 quadrupole couplings of various elements lay typically 10% from the measured ones, and within 25% four times in five, though small ones can be far off."}, "notes": ["The gradients are for atoms at rest. Vzz is the tensor's principal value of largest size. A coupling is the size of eQVzz/h, for the isotope's tabulated quadrupole moment Q (Stone, IAEA, INDC(NDS)-0833, 2021). A site's number counts its element's sites in the structure's order.", "Spin–orbit coupling is left out, which can move the gradients at and beside Sn. In our tests it moved some heavy elements' by next to nothing, and Bi's in Bi₂Se₃ by over half.", "The remaining notes are on the crystal's structure and ground state.", "The gap of an oxide of Zn, Cd, In or tetravalent Sn in r²SCAN is often half the real one."], "values": {"sites": {"Sr": {"Vzz_1e21_V_per_m2": -2.3, "asymmetry": 0.0, "isotope": "87Sr", "quadrupole_coupling_size_MHz": 16.9, "highest_NQR_line_MHz": 2.82}, "Mg": {"Vzz_1e21_V_per_m2": 1.28, "asymmetry": 0.0, "Vzz_axis": "along c (towards a neighbouring O)", "isotope": "25Mg", "quadrupole_coupling_size_MHz": 6.14, "highest_NQR_line_MHz": 1.84}, "Sn": {"Vzz_1e21_V_per_m2": -3.86, "asymmetry": 0.0}, "O1": {"Vzz_1e21_V_per_m2": 8.94, "asymmetry": 0.0, "isotope": "17O", "quadrupole_coupling_size_MHz": 5.53, "highest_NQR_line_MHz": 1.66}, "O2": {"Vzz_1e21_V_per_m2": 3.53, "asymmetry": 0.0, "isotope": "17O", "quadrupole_coupling_size_MHz": 2.18, "highest_NQR_line_MHz": 0.655}, "O3": {"Vzz_1e21_V_per_m2": 9.36, "asymmetry": 0.47, "isotope": "17O", "quadrupole_coupling_size_MHz": 5.79, "highest_NQR_line_MHz": 1.67}}}, "structure": {"cell": {"a": 4.111, "c": 17.106}, "sites": [["Sr", "2a", 0, 0, 0], ["Mg", "4d", 0, 0.5, 0.25], ["Sn", "4e", 0, 0, 0.3837], ["O", "2b", 0, 0, 0.5], ["O", "4e", 0, 0, 0.2637], ["O", "8g", 0, 0.5, 0.1201]], "relaxed_in": "r²SCAN", "starting_structure": "a calculated one from the Alexandria database"}, "ground_state": {"method": "r²SCAN", "program": "dft", "energy_above_hull_meV_per_atom": 68, "magnetic_order": "none"}, "run_times": {"this_property": ["r²SCAN single point with electric field gradients (12 atoms, 243 k-points): 8 s on 4 vCPUs (AMD EPYC)."]}}